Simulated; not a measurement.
{"material": "monolayer MoS₂ on ZrSiTe", "family": "contacts to monolayer semiconductors", "design": {"channel": "MoS2", "contact": "ZrSiTe", "face": null}, "system": "monolayer MoS₂ on ZrSiTe", "channel": "MoS₂", "contact": "ZrSiTe", "contact_structure": "ZrSiS type", "contact_face": "(001)", "method": "One unstrained sheet on a slab of the contact, relaxed in r²SCAN+rVV10 by our DFT code, with 0.1 eV of Gaussian smearing, from a structure that the learned potential PET-MAD had chosen and relaxed. The free sheet's HSE06 band edges, with spin–orbit shifts from r²SCAN in VASP, are placed by the electrostatic potential at the sheet's innermost atoms. The values are the cells' weighted mean.", "check_against_measurements": {"summary": "Against published spectra of 18 monolayers on clean conductors (such as those of Bruix et al.), hole barriers were 0.20 eV off (root mean square, and 0.64 at worst), and the change from one channel to another 0.13 eV off, while three monolayer transistors' electron barriers (Xing et al. and Liu et al.) were 0.16 to 0.63 eV under the calculated ones. The change from one contact to another is much less sure: in those spectra it was 0.23 eV off, no better than predicting no change (0.20), and in devices, mostly of thicker flakes that were calculated as one sheet, it was 0.34 eV off against 0.42, a gain that rests on one laboratory's series, with only 5 of 14 large calculated changes measured at half their size or more. One more measured contact gave no result, as its relaxation didn't settle. A later comparison, with one spectrum each of MoSSe, WSSe, PtTe₂, phosphorene, arsenene and PbI₂ (such as that of Sakano et al.), was worse: their hole barriers were 0.38 eV off (0.73 for phosphorene), and a change of channel 0.41 eV, against 0.73 for predicting none. Beyond those, only the dichalcogenides of Mo and W, PtSe₂, InSe and GaSe were compared. The other properties, the metallic compounds and most of the other contacts weren't.", "properties": {"electron barrier": {"bar": "missed, with an error of 0.23 eV in a change of contact in spectra, against 0.20 for predicting no change, though it met the bar in devices and, over all the spectra, for a change of channel", "least_change_taken_as_resolved": "0.45 eV"}, "hole barrier": {"bar": "missed, with an error of 0.23 eV in a change of contact in spectra, against 0.20 for predicting no change, though it met the bar in devices and, over all the spectra, for a change of channel", "least_change_taken_as_resolved": "0.45 eV"}}, "failed": {"a barrier's change between two contacts, against spectra": "an error in a change of 0.23 eV, against a bar of 0.40 and 0.20 for predicting no change, though it beat that against devices"}}, "limits": "This is an ideal, clean and static contact to an undoped sheet, unlike a metal that is evaporated straight onto one. The free sheet's edges are moved rigidly, which leaves out the contact's screening of the gap and the mixing of their states. Barriers read from transistors can be far lower. Only pure Fe, Co and Ni have spin, and no charge density wave is looked for, though a contact's free top layer can relax into one. The sheet can shift one thin slab's work function by up to about 0.3 eV.", "definitions": "The electron barrier is the sheet's conduction edge less the Fermi level, and the hole barrier the Fermi level less its valence edge. The spacing is between the two facing planes of atoms. The work of separation parts the two without letting either relax.", "free_sheet": {"structure": "2H", "lattice_A": [3.172, 3.172], "ionisation_energy_eV": 6.305, "electron_affinity_eV": 4.228}, "values": {"electron_barrier_eV": 0.786, "hole_barrier_eV": 1.292, "work_function_of_slab_underside_eV": 4.888, "vacuum_level_change_on_adding_sheet_eV": 0.131, "rigid_work_of_separation_J_per_m2": 0.292, "spacing_between_outer_planes_A": 3.489}, "cells": [{"contact_thickness": "1 layer", "contact_strains": [0.0418, -0.0417], "area_A2": 122.01, "weight": 1, "values": {"electron_barrier_eV": 0.786, "hole_barrier_eV": 1.292, "work_function_of_slab_underside_eV": 4.888, "vacuum_level_change_on_adding_sheet_eV": 0.131, "rigid_work_of_separation_J_per_m2": 0.292, "spacing_between_outer_planes_A": 3.489}, "largest_force_eV_per_A": 0.006, "structure_from_learned_potential": {"cell_A": [[-9.517, -5.495, 0.0], [3.172, -10.989, 0.0], [0.0, 0.0, 27.798]], "symbols": ["Mo", "S", "S", "Mo", "S", "S", "Mo", "S", "S", "Mo", "S", "S", "Mo", "S", "S", "Mo", "S", "S", "Mo", "S", "S", "Mo", "S", "S", "Mo", "S", "S", "Mo", "S", "S", "Mo", "S", "S", "Mo", "S", "S", "Mo", "S", "S", "Mo", "S", "S", "Te", "Te", "Te", "Te", "Te", "Te", "Te", "Te", "Te", "Zr", "Zr", "Zr", "Zr", "Zr", "Zr", "Zr", "Zr", "Zr", "Si", "Si", "Si", "Si", "Si", "Si", "Si", "Si", "Si", "Si", "Si", "Si", "Si", "Si", "Si", "Si", "Si", "Si", "Zr", "Zr", "Zr", "Zr", "Zr", "Zr", "Zr", "Zr", "Zr", "Te", "Te", "Te", "Te", "Te", "Te", "Te", "Te", "Te"], "positions_A": [[-9.608, -28.243, 19.234], [-9.602, -26.41, 20.788], [-9.618, -26.412, 17.68], [-11.196, -25.497, 19.24], [-11.188, -23.662, 20.794], [-11.204, -23.668, 17.688], [-12.781, -22.75, 19.245], [-12.775, -20.914, 20.797], [-12.784, -20.924, 17.691], [-8.022, -25.496, 19.222], [-8.023, -23.664, 20.779], [-8.02, -23.663, 17.664], [-9.608, -22.748, 19.224], [-9.606, -20.917, 20.78], [-9.61, -20.915, 17.666], [-11.193, -20.001, 19.228], [-11.19, -18.169, 20.784], [-11.199, -18.168, 17.672], [-4.85, -25.492, 19.233], [-4.854, -23.662, 20.791], [-4.84, -23.655, 17.684], [-6.435, -22.746, 19.228], [-6.44, -20.916, 20.786], [-6.424, -20.91, 17.679], [-8.021, -20.0, 19.224], [-8.026, -18.17, 20.783], [-8.012, -18.166, 17.673], [-9.608, -17.254, 19.222], [-9.612, -15.423, 20.781], [-9.603, -15.421, 17.669], [-3.26, -22.747, 19.241], [-3.264, -20.915, 20.798], [-3.261, -20.917, 17.685], [-4.848, -19.998, 19.238], [-4.854, -18.168, 20.798], [-4.848, -18.164, 17.686], [-6.436, -17.25, 19.236], [-6.441, -15.42, 20.795], [-6.432, -15.413, 17.686], [-4.849, -14.507, 19.244], [-4.846, -12.672, 20.797], [-4.847, -12.682, 17.688], [0.004, -0.006, 14.066], [-3.171, -1.834, 14.077], [-1.06, -4.888, 14.067], [1.056, -7.943, 14.062], [-6.344, -3.656, 14.063], [-4.222, -6.713, 14.062], [-2.108, -9.769, 14.071], [-7.4, -8.549, 14.076], [-5.29, -11.595, 14.072], [-0.526, -2.448, 12.663], [-3.7, -4.272, 12.661], [-1.583, -7.33, 12.66], [0.532, -10.387, 12.662], [-6.87, -6.108, 12.664], [-4.756, -9.158, 12.663], [-2.643, -12.207, 12.662], [-7.93, -10.991, 12.664], [-5.815, -14.043, 12.664], [-8.457, -7.022, 10.539], [-2.112, -3.358, 10.538], [0.003, -6.411, 10.538], [2.117, -9.464, 10.538], [-5.285, -5.189, 10.538], [-3.17, -8.242, 10.538], [-1.055, -11.295, 10.538], [-6.343, -10.074, 10.539], [-4.228, -13.126, 10.538], [-1.585, -0.918, 10.545], [-4.759, -2.746, 10.544], [-2.644, -5.8, 10.544], [-0.527, -8.854, 10.544], [-7.93, -4.579, 10.546], [-5.816, -7.632, 10.545], [-3.702, -10.684, 10.545], [0.53, -3.969, 10.545], [-6.873, -12.516, 10.546], [0.0, 0.0, 8.425], [-3.172, -1.832, 8.425], [-1.057, -4.884, 8.425], [1.057, -7.937, 8.425], [-6.345, -3.663, 8.425], [-4.23, -6.716, 8.425], [-2.115, -9.768, 8.425], [-7.402, -8.547, 8.425], [-5.287, -11.6, 8.425], [-0.529, -2.442, 7.0], [-3.701, -4.274, 7.0], [-1.586, -7.326, 7.0], [0.529, -10.379, 7.0], [-6.873, -6.105, 7.0], [-4.758, -9.158, 7.0], [-2.644, -12.21, 7.0], [-7.931, -10.989, 7.0], [-5.816, -14.042, 7.0]]}, "structure_after_dft": {"cell_A": [[-9.517, -5.495, 0.0], [3.172, -10.989, 0.0], [0.0, 0.0, 27.798]], "symbols": ["Mo", "S", "S", "Mo", "S", "S", "Mo", "S", "S", "Mo", "S", "S", "Mo", "S", "S", "Mo", "S", "S", "Mo", "S", "S", "Mo", "S", "S", "Mo", "S", "S", "Mo", "S", "S", "Mo", "S", "S", "Mo", "S", "S", "Mo", "S", "S", "Mo", "S", "S", "Te", "Te", "Te", "Te", "Te", "Te", "Te", "Te", "Te", "Zr", "Zr", "Zr", "Zr", "Zr", "Zr", "Zr", "Zr", "Zr", "Si", "Si", "Si", "Si", "Si", "Si", "Si", "Si", "Si", "Si", "Si", "Si", "Si", "Si", "Si", "Si", "Si", "Si", "Zr", "Zr", "Zr", "Zr", "Zr", "Zr", "Zr", "Zr", "Zr", "Te", "Te", "Te", "Te", "Te", "Te", "Te", "Te", "Te"], "positions_A": [[-9.606, -28.241, 19.167], [-9.595, -26.408, 20.72], [-9.622, -26.412, 17.61], [-11.194, -25.495, 19.178], [-11.181, -23.659, 20.729], [-11.208, -23.669, 17.623], [-12.78, -22.748, 19.185], [-12.768, -20.911, 20.734], [-12.787, -20.926, 17.628], [-8.021, -25.494, 19.145], [-8.02, -23.663, 20.701], [-8.02, -23.661, 17.584], [-9.607, -22.746, 19.15], [-9.6, -20.915, 20.703], [-9.611, -20.915, 17.586], [-11.192, -19.999, 19.156], [-11.183, -18.167, 20.71], [-11.202, -18.168, 17.595], [-4.85, -25.489, 19.162], [-4.857, -23.66, 20.722], [-4.834, -23.652, 17.615], [-6.433, -22.743, 19.154], [-6.442, -20.915, 20.713], [-6.416, -20.907, 17.604], [-8.018, -19.998, 19.146], [-8.028, -18.17, 20.706], [-8.007, -18.161, 17.593], [-9.605, -17.252, 19.143], [-9.612, -15.423, 20.703], [-9.601, -15.416, 17.586], [-3.258, -22.745, 19.179], [-3.263, -20.913, 20.735], [-3.259, -20.916, 17.619], [-4.846, -19.996, 19.174], [-4.855, -18.166, 20.733], [-4.845, -18.161, 17.618], [-6.435, -17.247, 19.168], [-6.444, -15.418, 20.729], [-6.428, -15.41, 17.619], [-4.846, -14.505, 19.184], [-4.842, -12.67, 20.735], [-4.848, -12.682, 17.624], [0.005, -0.011, 14.119], [-3.175, -1.831, 14.128], [-1.065, -4.887, 14.117], [1.056, -7.946, 14.109], [-6.348, -3.653, 14.109], [-4.224, -6.71, 14.108], [-2.108, -9.766, 14.122], [-7.402, -8.55, 14.131], [-5.294, -11.592, 14.124], [-0.529, -2.446, 12.724], [-3.702, -4.268, 12.721], [-1.586, -7.328, 12.721], [0.53, -10.386, 12.722], [-6.873, -6.107, 12.725], [-4.758, -9.156, 12.724], [-2.645, -12.203, 12.723], [-7.932, -10.989, 12.726], [-5.816, -14.042, 12.726], [-8.458, -7.022, 10.593], [-2.115, -3.358, 10.591], [0.0, -6.411, 10.591], [2.116, -9.464, 10.592], [-5.288, -5.188, 10.592], [-3.171, -8.242, 10.591], [-1.057, -11.294, 10.591], [-6.345, -10.073, 10.594], [-4.231, -13.125, 10.593], [-1.585, -0.917, 10.604], [-4.76, -2.746, 10.604], [-2.644, -5.799, 10.604], [-0.528, -8.854, 10.604], [-7.931, -4.579, 10.606], [-5.817, -7.631, 10.606], [-3.703, -10.682, 10.605], [0.529, -3.969, 10.605], [-6.874, -12.516, 10.606], [0.0, 0.0, 8.473], [-3.172, -1.832, 8.473], [-1.057, -4.884, 8.473], [1.057, -7.937, 8.473], [-6.345, -3.663, 8.473], [-4.23, -6.716, 8.473], [-2.115, -9.768, 8.473], [-7.402, -8.547, 8.473], [-5.287, -11.6, 8.473], [-0.529, -2.442, 7.073], [-3.701, -4.274, 7.073], [-1.586, -7.326, 7.073], [0.529, -10.379, 7.073], [-6.873, -6.105, 7.073], [-4.758, -9.158, 7.073], [-2.644, -12.21, 7.073], [-7.931, -10.989, 7.073], [-5.816, -14.042, 7.073]]}}], "run_times": ["starting structure from the learned potential PET-MAD (96 atoms): 22 s on 16 vCPUs (Intel Xeon).", "r²SCAN+rVV10 relaxation in our DFT code (96 atoms): 357 s on 60 vCPUs (AMD EPYC).", "r²SCAN+rVV10 single point in our DFT code (96 atoms): 75 s on 60 vCPUs (AMD EPYC).", "r²SCAN+rVV10 single points on the whole and its two parts in our DFT code (96 atoms): 106 s on 60 vCPUs (AMD EPYC)."]}